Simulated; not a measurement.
{"fragment": "SiH2Cl", "formula": "SiH2Cl", "face": "TiSi(210)", "about": "Part of a network of reactions for the thermal atomic layer deposition of TiSi on itself. The slab was cut from the crystal at rev-vdW-DF2's lattice (a = 6.520, b = 3.632, c = 4.994 Å), and is 8.2 Å thick, with its lowest 56% of atoms held and Si outermost. In rev-vdW-DF2 it had the lowest surface energy of 38 endings of 9 low-index faces that aren't polar, each in its smallest cell, at chemical potentials midway between those of the film's equilibria with its two neighbouring solids. In rev-vdW-DF2's tests of this slab with Cl, CO and an adatom, a finer k-mesh than the energies' moved an energy of adsorption by up to 0.005 eV (0.3%), a wider cell (where the site was the same) by 0.006 eV (0.4%), and more held layers by 0.03 eV (1.6%), where the percentages are of those energies' mean size.", "method": "Plane-wave PAW DFT. rev-vdW-DF2 made the structures and vibrations, from starts that learned potentials proposed, and r²SCAN+rVV10, optB88-vdW and RPBE are single points on those structures. optB88-vdW is close kin to rev-vdW-DF2, so their agreement shows little, and RPBE has no dispersion, so it binds large fragments too weakly. A star marks what is adsorbed. Each fragment is alone in its cell on a clean face, where a film that grows is crowded and rough. Energies are electronic, with no zero-point energy unless they say so. The slab is Ti32Si32, with its lowest 36 atoms held, in a cell of 0.97 nm² by 25 Å, with a dipole correction. Its k-mesh is 2×2 shifted for structures and 3×3 shifted for energies, which are extrapolated from a Gaussian smearing of 0.2 eV. Each energy had a search for lower electronic states. rev-vdW-DF2's also tested for a magnet, and the other methods have spin only where it found one. Free molecules and solids were relaxed in rev-vdW-DF2 too, in cells and meshes of their own, and each method has one cutoff for them and the slab. Atoms count as bonded within 1.22 times the sum of their covalent radii plus 0.1 Å, and hollows of different stacking aren't told apart. Wavenumbers are with the slab held still, so by the reduced mass the stretch of a bond to one of its atoms is too low, by up to about half where that atom is much the lighter.", "search": "The learned potential PET-MAD relaxed 40 starts, which were made by docking it at random sites. It then tried 16 changes to the lowest. Another learned potential relaxed 96 more starts. DFT relaxed 5 of the proposed structures.", "known_errors": ["Against 9 binding energies of H, O and small molecules on Ru, Rh and Ir, derived from measurements, the mean absolute error was 0.33 eV (29% of the mean size) in rev-vdW-DF2, 0.49 (43%) in r²SCAN+rVV10, 0.33 (29%) in optB88-vdW and 0.29 (25%) in RPBE. In rev-vdW-DF2, all of them were too strong. RPBE's error is mostly that of NH₃ and two alkanes, which it binds too weakly or not at all. In rev-vdW-DF2, 7 differences between them of over 0.2 eV (0.61 on average) were 25% off, and 100% had the right sign. So rev-vdW-DF2 missed our pass mark (0.2 eV and 25%, with differences under 50% off and 85% right in sign). Trends between faces are barely tested. No measured case had a halogen, a precursor or a large ligand, or was on Mo or a compound.", "A random 75 early fragments were searched again, about three times as hard and from another seed. In rev-vdW-DF2 that found a state over 0.1 eV lower (3% of a mean formation energy) in 6 of them, by at most 0.8 eV. The larger ones among them had had about 50 to 65 starts on PET-MAD, where later ones have 112."], "first_starts_that_became_something_else_on_PET-MAD": {"SiH2* + Cl*": 1}, "formation_energy_eV": {"reaction": "SiH4(g) + HCl(g) → SiH2Cl* + 1.5 H2(g)", "rev-vdW-DF2": -1.96, "r²SCAN+rVV10": -1.95, "optB88-vdW": -1.92, "RPBE": -1.09, "range": "0.87 eV, 50% of their mean size (0.04 eV without RPBE)", "signs": "agree"}, "in_rev-vdW-DF2": {"bonded": "Si to 2 Si and 2 Ti; H to 1 Ti; Cl to 1 Ti", "bonds_to_the_slab_Å": {"Si1–Ti(s)": [2.49, 2.86], "Si1–Si(s)": [2.88, 2.91], "H3–Ti(s)": [2.01], "Cl4–Ti(s)": [2.56]}, "own_bonds_Å": {"Si1–H2": 1.5, "Si1–H3": 1.6, "Si1–Cl4": 2.3}, "bader_charge_e": -0.65, "bader_charges_e": {"Si1": 1.33, "H2": -0.61, "H3": -0.65, "Cl4": -0.71}, "work_function_eV": {"clean": 4.59, "with_it": 4.78}, "d_band_centre_of_the_bonded_atoms_when_clean_eV": 1.03, "largest_move_of_a_slab_atom_Å": 0.25, "wavenumbers_cm-1": "82 101 159 184 250 296 457 636 718 1099 1591 2095", "poses_and_their_eV_above_it_on_the_structures_mesh": [["Si to 2 Si and 2 Ti; H to 1 Ti; Cl to 1 Ti", 0.0], ["Si to 2 Ti; H to 1 Ti; Cl to 1 Ti", 0.06], ["Si to 2 Si and 2 Ti; H to 1 Ti; Cl to 1 Ti", 0.09], ["Si to 1 Si and 2 Ti; H to 1 Ti; Cl to 1 Ti", 0.14], ["Si to 1 Si and 2 Ti; H to 1 Ti", 0.4]], "structure_Å": "Si1 0.00 0.00 1.43; H2 0.53 0.46 2.75; H3 -1.48 0.58 1.55; Cl4 -0.40 -2.15 2.15; Si(s) -1.33 -1.16 -0.88; Ti(s) 0.99 0.06 -0.85; Ti(s) -1.87 1.35 -0.26; Si(s) 0.41 2.46 -0.01; Ti(s) 0.32 -2.95 -0.18"}, "run_times": ["a search for a fragment's poses with the learned potential PET-MAD (68 atoms): 105 s on 16 vCPUs (AMD EPYC).", "relaxations with a learned potential, and not DFT (68 atoms): 11 s on one shared H100.", "rev-vdW-DF2 relaxation of a slab, 6 runs (64 to 68 atoms): 42 to 134 s each on 16 vCPUs (AMD EPYC, Intel Xeon).", "rev-vdW-DF2 single point on a slab, with a search for lower electronic states, 4 runs (64 to 68 atoms): 60 to 249 s each on 16 vCPUs (AMD EPYC, Intel Xeon).", "r²SCAN+rVV10 single point on a slab, with a search for lower electronic states, 2 runs (64 to 68 atoms): 86 to 346 s each on 16 vCPUs (AMD EPYC, Intel Xeon).", "optB88-vdW single point on a slab, with a search for lower electronic states, 2 runs (64 to 68 atoms): 30 to 72 s each on 16 vCPUs (AMD EPYC, Intel Xeon).", "RPBE single point on a slab, with a search for lower electronic states, 2 runs (64 to 68 atoms): 32 to 33 s each on 16 vCPUs (Intel Xeon).", "rev-vdW-DF2 force constants of an adsorbate by finite differences in the DFT code (68 atoms): 233 s on 16 vCPUs (AMD EPYC)."]}